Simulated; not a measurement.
{"formula": "LaYCo2", "space_group": "Pmc2_1", "property": "electric field gradients and quadrupole couplings", "method": {"name": "r²SCAN", "program": "dft", "known_error": "In our tests on 74 crystals, none a known magnet or with a U, 83 quadrupole couplings lay typically 10% from the measured ones, but small ones can be far off, and in four salts with nearly degenerate d orbitals Fe's Mössbauer splittings were mostly 1.6 to 3 times too large."}, "notes": ["The gradients are for atoms at rest. Vzz is the tensor's principal value of largest size. A coupling is the size of eQVzz/h, for the isotope's tabulated quadrupole moment Q (Stone, IAEA, INDC(NDS)-0833, 2021). A site's number counts its element's sites in the structure's order.", "The gradients are those of the magnetic state, whose order, uneven filling of the orbitals or slight distortion can give a site a gradient or an asymmetry that the structure's symmetry forbids. Where it makes a site's atoms differ, the largest is given. An NQR line leaves out the hyperfine field of that order, which would split it.", "The remaining notes are on the crystal's structure and ground state.", "r²SCAN puts the magnetic metals Cr, Fe and Co too low in energy beside many of their compounds, so one that has been made can seem unstable, most of all where that element is among its competing phases.", "r²SCAN can give a metal moments that are too large, or that the real one lacks, and can choose the wrong order."], "caution": "Some of these results are doubtful; see the notes after them.", "values": {"sites": {"La": {"Vzz_1e21_V_per_m2": -11.0, "asymmetry": 0.18, "isotope": "139La", "quadrupole_coupling_size_MHz": 54.7, "highest_NQR_line_MHz": 11.7}, "Y": {"Vzz_1e21_V_per_m2": 6.92, "asymmetry": 0.89}, "Co1": {"Vzz_1e21_V_per_m2": -3.07, "asymmetry": 0.09, "Vzz_axis": "at 62° to its shortest bond (to Co)", "isotope": "59Co", "quadrupole_coupling_size_MHz": 31.2, "highest_NQR_line_MHz": 6.67}, "Co2": {"Vzz_1e21_V_per_m2": -2.45, "asymmetry": 0.39, "Vzz_axis": "at 62° to its shortest bond (to Co)", "isotope": "59Co", "quadrupole_coupling_size_MHz": 24.9, "highest_NQR_line_MHz": 5.25}}}, "structure": {"cell": {"a": 3.951, "b": 6.046, "c": 7.731}, "sites": [["La", "2a", 0, 0.1119, 0], ["Y", "2b", 0.5, 0.3868, 0.3657], ["Co", "2a", 0, 0.3583, 0.6575], ["Co", "2b", 0.5, 0.1922, 0.7027]], "relaxed_in": "r²SCAN", "starting_structure": "a calculated one from the Alexandria database"}, "ground_state": {"method": "r²SCAN", "program": "dft", "energy_above_hull_meV_per_atom": 96, "magnetic_order": "antiferromagnetic"}, "notes_on_the_results": {"notes": ["By Löwdin's projections, Co1's d orbitals hold 7.84 electrons, and dxy + dx²−y² − (dxz + dyz)/2 − dz² is −0.15, with z along the axis of Vzz; Co2's d orbitals hold 7.84 electrons, and dxy + dx²−y² − (dxz + dyz)/2 − dz² is −0.06, with z along the axis of Vzz. These counts move charge from anions to cations, so they compare only between sites with like neighbours, and to about 0.03 electron. A positive imbalance makes Vzz more positive, but uneven p orbitals, which aren't counted, often outweigh it.", "At La and Y, a coarser mesh of k-points may change the gradient by up to a quarter, or by 0.04 × 10²¹ V/m² where it is small.", "Where the asymmetry is near 1, Vzz's sign and axis say little."]}, "run_times": {"this_property": ["r²SCAN single point with electric field gradients, 2 runs (8 atoms, spin-polarised): 1.8 min (1,008 k-points) and 7.1 min (2,100 k-points) on 16 vCPUs.", "r²SCAN single point (8 atoms, 480 k-points, spin-polarised): 2.4 min on 16 vCPUs (Intel Xeon).", "Together these used 3.0 vCPU-hours."]}}